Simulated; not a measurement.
{"formula": "La6Ge2PS3", "space_group": "C2/m", "property": "vacancy", "of": {"defect": "La vacancy", "site": ["La", "4i", 0.4993, 0, 0.754], "charge": 0}, "method": {"name": "r²SCAN+rVV10 supercell, relaxed in a fixed cell", "program": "dft", "known_error": "In 25 pure metals the vacancy's energy was 0.3 eV from the measured one on average and up to 1.1 eV off; no alloy or metallic compound was checked, and of magnetic compounds only two oxides, whose O vacancies were 0.3 and 0.9 eV too high."}, "notes": ["It is in a supercell of 48 atoms that repeats every 11.3 Å.", "Its cell was run without spin, so no moment was looked for.", "In the compound the chemical potential of La is at most its element's, and wherever it is lower, the vacancy costs less by as much.", "An element's sites are numbered in the order in which the structure lists them."], "values": {"formation_energy_with_its_atom_put_in_its_element_eV": 4.87, "the_same_with_no_atom_moved_eV": 5.33, "element_as": "double hcp La (space group P6_3/mmc)", "change_of_net_moment_muB": null}, "structure": {"cell": {"a": 18.607, "b": 4.292, "c": 8.521, "beta": 102.71}, "sites": [["La", "4i", 0.1654, 0, 0.0826], ["La", "4i", 0.1665, 0, 0.5828], ["La", "4i", 0.4993, 0, 0.754], ["Ge", "4i", 0.3345, 0, 0.6694], ["P", "2a", 0, 0, 0], ["S", "2c", 0, 0, 0.5], ["S", "4i", 0.3341, 0, 0.1664]], "relaxed_in": "r²SCAN+rVV10", "starting_structure": "a calculated one from the Alexandria database"}, "ground_state": {"method": "r²SCAN+rVV10", "program": "dft", "energy_above_hull_meV_per_atom": 17, "magnetic_order": "none"}, "notes_on_the_results": {"notes": ["Of the sites that DFT relaxed, the cheapest is La3.", "Relaxing moves the nearest atoms: 1 Ge by 0.10 Å outwards; 2 P by 0.10 Å outwards; 3 S by 0.15 Å outwards on average.", "A learned potential (PET-OMat) gave DFT its first guesses, and found no other low minimum by pushing the atoms around this vacancy. Also relaxed: La1, 0.22 eV higher (its largest move is S's 0.18 Å); La2, 0.36 eV higher (its largest move is S's 0.18 Å). That comparison is only on the relaxation's coarser k-points."]}, "run_times": {"this_property": ["The learned potential PET-OMat, relaxations of a supercell with a vacancy (47 atoms, 3 defect positions): 45 s on 16 vCPUs (AMD EPYC).", "r²SCAN+rVV10 relaxation in a fixed cell, 4 runs (18 k-points): from 46 s to 3.3 min (both of those: 47 atoms, 5 steps) on 16 vCPUs, summing to 7.2 min.", "r²SCAN+rVV10 single point, 5 runs: from 27 s (47 atoms, 18 k-points) to 13 min (47 atoms, 120 k-points) on 16 vCPUs, summing to 16 min.", "r²SCAN+rVV10 single point (12 atoms, 72 k-points): 40 s on 4 vCPUs (Intel Xeon).", "Together these used 6.5 vCPU-hours.", "Its runs, timed or not, include those on the perfect crystal, but not any shared ones behind its element's energy."]}}